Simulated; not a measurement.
{"formula": "Ca4AuIn", "space_group": "C2/c", "property": "electric field gradients and quadrupole couplings", "method": {"name": "r²SCAN", "program": "dft", "known_error": "These runs use's own PAW data, which differ from the ground state's."}, "notes": ["The gradients are for atoms at rest. Vzz is the tensor's principal value of largest size. A coupling is the size of eQVzz/h, for the isotope's tabulated quadrupole moment Q (Stone, IAEA, INDC(NDS)-0833, 2021). A site's number counts its element's sites in the structure's order.", "Spin–orbit coupling is left out, which can move the gradients at and beside Au and In. In our tests it moved some heavy elements' by next to nothing, and Bi's in Bi₂Se₃ by over half."], "caution": "Some of these results are doubtful; see the notes after them.", "structure": {"cell": {"a": 9.568, "b": 14.289, "c": 6.729, "beta": 120.88}, "sites": [["Ca", "8f", 0.1191, 0.1761, 0.0817], ["Ca", "8f", 0.2066, 0.4386, 0.2872], ["Au", "4e", 0, 0.0037, 0.25], ["In", "4e", 0, 0.6339, 0.25]], "relaxed_in": "r²SCAN", "starting_structure": "a calculated one from the Alexandria database"}, "values": {"sites": {"Ca1": {"Vzz_1e21_V_per_m2": -1.75, "asymmetry": 0.76, "isotope": "43Ca", "quadrupole_coupling_size_MHz": 1.73, "highest_NQR_line_MHz": 0.347}, "Ca2": {"Vzz_1e21_V_per_m2": 2.29, "asymmetry": 0.88, "isotope": "43Ca", "quadrupole_coupling_size_MHz": 2.26, "highest_NQR_line_MHz": 0.444}, "Au": {"Vzz_1e21_V_per_m2": 17.1, "asymmetry": 0.33, "Vzz_axis": "at 38° to its shortest bond (to Ca)", "isotope": "197Au", "quadrupole_coupling_size_MHz": 226, "highest_NQR_line_MHz": 115}, "In": {"Vzz_1e21_V_per_m2": 11.6, "asymmetry": 0.08, "isotope": "115In", "quadrupole_coupling_size_MHz": 216, "highest_NQR_line_MHz": 36.1}}}, "ground_state": {"method": "r²SCAN", "program": "dft", "energy_above_hull_meV_per_atom": 77, "magnetic_order": "none"}, "notes_on_the_results": {"notes": ["By Löwdin's projections in the DFT code, Au's d orbitals hold 9.69 electrons, and dxy + dx²−y² − (dxz + dyz)/2 − dz² is +0.01, with z along the axis of Vzz. These counts move charge from anions to cations, so they compare only between sites with like neighbours, and to about 0.03 electron. A positive imbalance makes Vzz more positive, but uneven p orbitals, which aren't counted, often outweigh it.", "The gradient at Au is less sure than the known error says. Those of linear gold(I) were 11 to 38% too small, and those of square-planar gold(III) up to 1.9 mm/s off, most of all where the measured one is near zero.", "At Ca1, Ca2 and In, a coarser mesh of k-points may change the gradient by up to a quarter, or by 0.04 × 10²¹ V/m² where it is small.", "Where the asymmetry is near 1, Vzz's sign and axis say little."]}, "run_times": {"this_property": ["r²SCAN single point with electric field gradients (12 atoms, 480 k-points): 3.5 min on 4 vCPUs (Intel Xeon).", "r²SCAN single point with electric field gradients on a coarser k-mesh as a check (12 atoms, 240 k-points): 2.0 min on 4 vCPUs (Intel Xeon).", "r²SCAN single point (12 atoms, 240 k-points): 30 s on 16 vCPUs (Intel Xeon).", "Together these used 30 vCPU-minutes."]}}